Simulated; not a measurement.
{"formula": "K2Ru(SO4)2·6H2O", "space_group": "P2_1/c", "property": "a calculation that gave no result", "of": {"calculation": "Bader's analysis"}, "method": {"name": "Bader's analysis, for the crystal as relaxed in r²SCAN", "program": "dft"}, "notes": ["The remaining notes are on the crystal's structure and ground state.", "The gap in r²SCAN is typically 20 to 30% too narrow, by our tests."], "structure": {"cell": {"a": 6.142, "b": 12.257, "c": 8.863, "beta": 104.89}, "sites": [["K", "4e", 0.3531, 0.155, 0.6422], ["Ru", "2a", 0, 0, 0], ["H", "4e", 0.0026, 0.1918, 0.8623], ["H", "4e", 0.0683, 0.6028, 0.7692], ["H", "4e", 0.0951, 0.1222, 0.2569], ["H", "4e", 0.3237, 0.0871, 0.2209], ["H", "4e", 0.3314, 0.6478, 0.5283], ["H", "4e", 0.3514, 0.559, 0.4067], ["S", "4e", 0.2714, 0.6318, 0.0843], ["O", "4e", 0.041, 0.1186, 0.832], ["O", "4e", 0.0486, 0.6705, 0.1004], ["O", "4e", 0.1706, 0.1136, 0.1728], ["O", "4e", 0.2441, 0.57, 0.9375], ["O", "4e", 0.3173, 0.5688, 0.508], ["O", "4e", 0.379, 0.5599, 0.2173], ["O", "4e", 0.4217, 0.727, 0.085]], "relaxed_in": "r²SCAN", "starting_structure": "a calculated one from the Materials Project"}, "ground_state": {"method": "r²SCAN", "program": "dft", "energy_above_hull_meV_per_atom": 27, "magnetic_order": "none"}, "notes_on_the_results": {"notes": ["The DFT code has no result, since this run didn't finish."]}, "run_times": {"this_calculation": ["r²SCAN single point with Bader charges, stopped by an error, 3 runs (62 atoms, 72 k-points): 9.3 to 11 min each on 16 vCPUs (AMD EPYC), summing to 31 min."]}}